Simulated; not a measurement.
{"material": "amorphous SiO₂/largely crystalline HfO₂ with an oxide layer of 50% Lu and 50% Mo", "family": "dipole layers between amorphous silica and largely crystalline hafnia", "design": {"dopant": "Lu", "codopant": "Mo", "share": 50}, "added_cations_1e14_per_cm2": {"Lu": 3.63, "Mo": 3.63}, "method": "Learned potentials made this structure. NEP89 quenched the two films, and PET-MAD relaxed them, and then, with every mass set to 25 u, melted the middle of the stack at 5000 K, held it at 3200 K for 4.5 ps, cooled it to 1400 K in 9 ps and then to 100 K, and relaxed it. r²SCAN at 500 eV (PAW, Γ point, dipole correction) then relaxed it for up to 12 steps, towards 0.12 eV/Å. Atoms tagged 0 stayed where the potentials put them, and those tagged 2 moved as one body. The undoped stacks' and crystalline oxides' values were calculated beforehand in the DFT code, with the same PAW files. A threshold shift is the vacuum step of a blank, which is the same stack with a layer of HfO₂, less this stack's.", "check_against_measurements": "This method missed its check: for six elements, differences between mean shifts were 0.32 V off, where 0.25 was allowed and predicting no change gives 0.44. That supports a large change's direction, and not its size. The other quantities are unchecked. No measured shift was compared for Lu. No measured shift was compared for Mo.", "limits": "There is no silicon channel, gate metal or fixed charge, and the layer was put at the interface by hand. The potentials have no explicit long-range electrostatics. PET-MAD's energies favour large dipoles more than r²SCAN's do, so it probably exaggerates differences between layers. The slab's free faces can set its gap. The melt's height is fixed by an assumed volume for each oxide, which the added thickness mostly repeats.", "note": "This is one small glass. Its step scatters from glass to glass by 0.6 to 1.2 V, depending on the layer, so only the mean of many is a prediction. A state's shares are as the DFT code divides it among the atoms, and another division would give other shares.", "zero_of_the_shifts": "The blank only adds HfO₂ to HfO₂, which should shift nothing, yet its vacuum step lies 0.26 ± 0.05 V from that of the stack with no layer, for an unknown cause. So the zero of these shifts is unsure by about that much, and those from the blank were mostly more negative than the measured ones. This layer's mean shift is negative from the blank and positive from the stack with no layer, so the calculation doesn't show which way it moves a threshold.", "threshold_shift_of_all_cells_V": {"mean": -0.122, "standard_error": 0.081, "cells": 127, "mean_from_the_stack_with_no_layer": 0.147}, "r2SCAN": {"vacuum_step_hafnia_less_silica_eV": -2.693, "slab_gap_eV": 2.111, "highest_filled_state_shares": {"O": 0.94, "Si": 0.04, "Hf": 0.0, "Mo": 0.0, "Lu": 0.02}, "lowest_empty_state_shares": {"O": 0.37, "Si": 0.0, "Hf": 0.02, "Mo": 0.59, "Lu": 0.02}, "threshold_shift_V": 1.403, "largest_force_left_eV_per_angstrom": 0.072, "dopants": {"Lu": {"effective_coordination_number": 4.71, "oxygen_bond_angstrom": 2.169, "share_of_its_oxygens_on_Si": 0.42, "share_of_its_oxygens_on_Hf": 0.37}, "Mo": {"effective_coordination_number": 4.37, "oxygen_bond_angstrom": 1.821, "share_of_its_oxygens_on_Si": 0.0, "share_of_its_oxygens_on_Hf": 0.56}}, "Si_O_Si_bridges": 44, "oxygens_on_one_Si": 8, "O_O_bonds": 0}, "structure_from_the_learned_potentials": {"cell_angstrom": [10.5, 10.5, 30.0], "elements": "O O O Si O Si Si Si Si O O O Si O O Si O O Si O Si O O Si O Si O Si O Si O O O O O Si O O Si O Si O O O O O O Si O O O O O O O Si O Si Si Si Si O Si O O O O O Si O O O O Hf O Hf Hf O O O O O O O O O Hf Hf O O O Hf O Hf O O O O Hf O Hf O O O Hf O Hf Hf O O O O Hf Hf Hf O Hf Hf O Hf O O O Hf Hf Hf O O O Hf O Hf O O O O O O O O Hf O O O O Mo Lu Mo Mo O O O O O O Lu Lu O O O Lu O O O O O O O Mo O", "tags": "10100111100101111100001100001000111111010101001000010001111010110101010022122122122221112121112222212211211121221221111211112212122111212111122211111111111111111111111111", "positions_angstrom": [[1.883, 5.583, 10.844], [8.64, 5.703, 7.586], [2.531, 9.878, 8.983], [5.654, 4.928, 6.776], [6.681, 10.021, 8.885], [6.07, 1.015, 9.173], [0.946, 5.421, 12.188], [10.233, 6.632, 14.506], [1.482, 4.77, 9.38], [6.353, 4.644, 8.222], [8.553, 8.902, 7.467], [1.32, 4.291, 13.267], [1.719, 0.686, 8.567], [7.849, 0.816, 12.503], [7.372, 6.065, 11.694], [10.234, 9.009, 10.93], [4.646, 1.017, 9.927], [0.227, 2.123, 12.3], [2.967, 1.622, 5.998], [2.766, 3.223, 5.686], [8.082, 9.222, 8.965], [2.188, 3.916, 8.055], [6.093, 8.392, 11.699], [1.273, 2.223, 11.101], [8.873, 7.211, 5.438], [7.969, 4.474, 8.432], [9.904, 9.843, 5.426], [2.728, 4.519, 6.64], [9.863, 5.17, 11.845], [0.227, 0.651, 5.968], [0.451, 7.987, 6.808], [4.494, 1.259, 5.504], [7.832, 3.454, 12.254], [9.333, 9.804, 9.801], [8.421, 4.434, 9.922], [2.47, 8.375, 9.455], [1.086, 1.118, 9.956], [8.886, 8.236, 11.748], [8.563, 2.838, 6.045], [2.85, 2.108, 11.569], [8.208, 5.837, 6.015], [7.088, 1.859, 10.14], [2.876, 1.287, 7.592], [5.475, 2.092, 12.172], [8.455, 3.114, 7.658], [5.592, 3.574, 5.91], [0.814, 6.805, 13.164], [9.53, 8.482, 6.254], [0.432, 0.506, 7.583], [6.58, 5.996, 5.968], [1.726, 0.815, 5.305], [0.955, 8.214, 10.163], [4.114, 5.325, 6.902], [0.811, 6.047, 8.594], [7.326, 1.817, 5.629], [7.432, 7.621, 11.216], [4.158, 10.258, 12.085], [4.243, 1.258, 11.482], [4.459, 8.666, 11.83], [1.43, 6.865, 7.342], [7.081, 1.999, 11.797], [1.761, 5.754, 6.191], [8.347, 4.795, 11.47], [0.841, 3.524, 10.172], [8.563, 4.352, 5.359], [3.86, 7.908, 13.086], [5.712, 1.647, 7.743], [3.705, 8.124, 10.468], [5.797, 2.002, 6.172], [0.269, 9.799, 12.185], [2.737, 7.598, 7.972], [9.898, 2.016, 5.664], [8.24, 3.054, 22.881], [9.714, 10.053, 24.266], [4.438, 4.931, 20.873], [9.716, 3.053, 24.266], [1.877, 8.303, 23.163], [9.3, 6.987, 19.72], [0.51, 4.801, 24.633], [2.99, 6.553, 22.878], [9.749, 4.616, 20.494], [5.711, 6.555, 22.684], [8.569, 1.304, 24.694], [3.318, 4.803, 24.692], [8.238, 6.556, 22.882], [0.058, 0.179, 16.917], [5.713, 3.227, 20.537], [0.432, 10.236, 20.511], [0.509, 8.304, 24.636], [7.053, 6.488, 14.798], [5.71, 10.053, 22.685], [5.544, 6.571, 20.573], [1.738, 4.722, 21.071], [0.466, 6.394, 20.586], [0.463, 3.052, 22.678], [5.758, 1.303, 24.641], [2.992, 3.053, 22.878], [8.569, 8.305, 24.695], [4.464, 3.052, 24.268], [6.724, 10.029, 19.003], [7.127, 1.304, 23.17], [3.317, 1.304, 24.691], [9.472, 5.173, 14.481], [1.402, 3.578, 18.822], [7.129, 4.804, 23.168], [9.213, 9.833, 19.54], [3.066, 4.639, 19.362], [7.938, 8.35, 19.078], [0.461, 10.052, 22.679], [6.957, 4.893, 21.032], [0.461, 6.554, 22.679], [8.57, 4.806, 24.693], [8.226, 5.027, 19.278], [7.125, 8.305, 23.171], [1.879, 4.802, 23.163], [9.601, 2.366, 18.103], [10.25, 3.137, 13.952], [2.897, 8.357, 19.251], [1.409, 8.327, 20.959], [4.461, 10.053, 24.269], [9.923, 1.078, 14.667], [9.577, 1.508, 20.573], [5.824, 4.897, 16.78], [8.056, 1.188, 19.223], [1.878, 1.304, 23.162], [9.714, 6.554, 24.266], [1.386, 9.717, 18.815], [5.758, 4.803, 24.638], [4.254, 3.019, 19.292], [4.462, 6.552, 24.268], [5.713, 3.052, 22.684], [5.438, 9.909, 20.549], [0.86, 6.518, 15.686], [6.877, 8.299, 20.972], [3.316, 8.303, 24.69], [4.284, 8.115, 20.829], [0.509, 1.304, 24.634], [6.57, 1.292, 20.89], [9.083, 5.069, 17.459], [1.626, 1.311, 21.01], [0.484, 2.98, 20.495], [2.989, 10.054, 22.878], [8.238, 10.054, 22.882], [5.757, 8.303, 24.643], [7.263, 3.159, 19.141], [4.527, 6.058, 16.861], [2.444, 7.713, 14.494], [1.842, 10.032, 16.802], [7.169, 8.03, 15.644], [2.85, 8.439, 17.149], [1.682, 6.429, 19.048], [4.248, 6.571, 18.763], [3.922, 10.087, 19.397], [0.468, 3.086, 15.833], [7.615, 7.782, 9.616], [7.818, 4.73, 15.808], [0.79, 4.766, 17.034], [7.93, 0.822, 17.075], [3.084, 4.951, 17.264], [9.277, 7.925, 14.599], [9.127, 9.973, 13.457], [7.093, 9.427, 14.638], [8.423, 2.837, 15.337], [1.644, 9.578, 15.082], [3.907, 6.297, 15.267], [5.623, 7.764, 16.615], [6.866, 6.524, 18.982], [8.259, 8.212, 17.086], [9.407, 1.574, 16.445], [2.85, 0.864, 16.799]]}, "structure_after_r2SCAN": {"cell_angstrom": [10.5, 10.5, 30.0], "elements": "O O O Si O Si Si Si Si O O O Si O O Si O O Si O Si O O Si O Si O Si O Si O O O O O Si O O Si O Si O O O O O O Si O O O O O O O Si O Si Si Si Si O Si O O O O O Si O O O O Hf O Hf Hf O O O O O O O O O Hf Hf O O O Hf O Hf O O O O Hf O Hf O O O Hf O Hf Hf O O O O Hf Hf Hf O Hf Hf O Hf O O O Hf Hf Hf O O O Hf O Hf O O O O O O O O Hf O O O O Mo Lu Mo Mo O O O O O O Lu Lu O O O Lu O O O O O O O Mo O", "tags": "10100111100101111100001100001000111111010101001000010001111010110101010022122122122221112121112222212211211121221221111211112212122111212111122211111111111111111111111111", "positions_angstrom": [[1.943, 5.635, 10.796], [8.64, 5.703, 7.586], [2.533, 9.893, 9.001], [5.654, 4.928, 6.776], [6.681, 10.021, 8.885], [6.075, 1.012, 9.163], [1.055, 5.446, 12.158], [10.513, 6.712, 14.548], [1.516, 4.78, 9.367], [6.353, 4.644, 8.222], [8.553, 8.902, 7.467], [1.545, 4.365, 13.243], [1.719, 0.686, 8.567], [7.973, 0.864, 12.465], [7.51, 6.087, 11.738], [10.303, 9.018, 10.906], [4.671, 0.97, 9.949], [0.31, 2.175, 12.346], [2.967, 1.622, 5.998], [2.766, 3.223, 5.686], [8.082, 9.222, 8.965], [2.188, 3.916, 8.055], [6.215, 8.415, 11.693], [1.339, 2.212, 11.119], [8.873, 7.211, 5.438], [7.969, 4.474, 8.432], [9.904, 9.843, 5.426], [2.728, 4.519, 6.64], [9.953, 5.053, 11.956], [0.227, 0.651, 5.968], [0.451, 7.987, 6.808], [4.494, 1.259, 5.504], [7.802, 3.472, 12.203], [9.358, 9.788, 9.797], [8.506, 4.487, 9.908], [2.519, 8.38, 9.43], [1.086, 1.153, 9.948], [9.004, 8.252, 11.778], [8.563, 2.838, 6.045], [2.898, 2.016, 11.614], [8.208, 5.837, 6.015], [7.095, 1.869, 10.12], [2.876, 1.287, 7.592], [5.529, 1.988, 12.205], [8.455, 3.114, 7.658], [5.592, 3.574, 5.91], [0.926, 6.843, 13.111], [9.53, 8.482, 6.254], [0.432, 0.506, 7.583], [6.58, 5.996, 5.968], [1.726, 0.815, 5.305], [1.021, 8.197, 10.168], [4.114, 5.325, 6.902], [0.811, 6.047, 8.594], [7.326, 1.817, 5.629], [7.557, 7.632, 11.237], [4.207, 10.157, 12.101], [4.291, 1.173, 11.509], [4.574, 8.598, 11.723], [1.43, 6.865, 7.342], [7.121, 2.001, 11.769], [1.761, 5.754, 6.191], [8.425, 4.78, 11.472], [0.948, 3.549, 10.236], [8.563, 4.352, 5.359], [3.975, 7.669, 12.86], [5.712, 1.647, 7.743], [3.84, 8.143, 10.335], [5.797, 2.002, 6.172], [0.402, 9.847, 12.117], [2.737, 7.598, 7.972], [9.898, 2.016, 5.664], [8.812, 3.444, 23.092], [10.286, 10.443, 24.476], [5.0, 5.31, 21.072], [10.288, 3.443, 24.476], [2.449, 8.693, 23.373], [9.88, 7.341, 19.869], [1.082, 5.191, 24.844], [3.562, 6.943, 23.088], [10.324, 4.99, 20.685], [6.283, 6.945, 22.895], [9.141, 1.694, 24.905], [3.89, 5.193, 24.903], [8.81, 6.946, 23.092], [0.706, 0.432, 16.97], [6.274, 3.609, 20.708], [1.015, 10.63, 20.688], [1.081, 8.694, 24.847], [7.51, 6.702, 15.071], [6.282, 10.443, 22.895], [6.122, 6.94, 20.772], [2.316, 5.097, 21.276], [1.014, 6.776, 20.807], [1.036, 3.442, 22.888], [6.33, 1.693, 24.852], [3.564, 3.443, 23.088], [9.142, 8.695, 24.905], [5.036, 3.442, 24.478], [7.291, 10.387, 19.21], [7.699, 1.694, 23.38], [3.889, 1.694, 24.902], [9.725, 5.282, 14.608], [1.927, 3.967, 18.999], [7.701, 5.194, 23.378], [9.784, 10.204, 19.751], [3.614, 5.062, 19.528], [8.514, 8.725, 19.236], [1.033, 10.442, 22.889], [7.534, 5.263, 21.229], [1.034, 6.944, 22.89], [9.142, 5.196, 24.904], [8.805, 5.417, 19.469], [7.697, 8.695, 23.382], [2.451, 5.192, 23.373], [10.112, 2.625, 18.14], [10.517, 3.254, 14.001], [3.472, 8.754, 19.565], [1.961, 8.743, 21.208], [5.033, 10.443, 24.479], [10.231, 1.175, 14.723], [10.174, 1.921, 20.684], [6.137, 5.349, 16.92], [8.644, 1.561, 19.347], [2.45, 1.694, 23.372], [10.286, 6.944, 24.476], [1.974, 10.121, 19.02], [6.331, 5.193, 24.849], [4.832, 3.46, 19.43], [5.034, 6.942, 24.479], [6.285, 3.442, 22.894], [6.05, 10.297, 20.774], [1.232, 6.573, 15.643], [7.482, 8.66, 21.179], [3.888, 8.693, 24.901], [4.891, 8.496, 21.08], [1.081, 1.694, 24.844], [7.154, 1.687, 21.099], [9.553, 5.3, 17.605], [2.204, 1.707, 21.231], [1.083, 3.37, 20.713], [3.561, 10.444, 23.089], [8.81, 10.444, 23.092], [6.329, 8.693, 24.854], [7.82, 3.536, 19.311], [4.91, 6.59, 17.039], [2.661, 7.8, 14.349], [2.48, 10.256, 16.955], [7.725, 8.272, 15.84], [3.491, 8.743, 17.513], [2.302, 6.883, 19.382], [4.819, 6.942, 19.008], [4.474, 10.52, 19.738], [0.902, 3.191, 15.829], [7.686, 7.774, 9.635], [8.152, 4.866, 16.055], [1.216, 4.84, 17.078], [8.497, 0.951, 17.265], [3.46, 5.461, 17.439], [9.679, 8.084, 14.711], [9.332, 10.162, 13.448], [7.524, 9.632, 14.794], [8.817, 2.99, 15.504], [2.384, 9.689, 15.263], [4.277, 6.908, 15.458], [6.196, 8.122, 16.868], [7.442, 6.892, 19.181], [8.85, 8.514, 17.26], [9.913, 1.707, 16.52], [3.482, 1.089, 16.918]]}, "run_times": ["melt and quench of 2 cells with the learned potential PET-MAD, 64 runs (170 atoms): 2,502 to 6,261 s each on 4 vCPUs (AMD EPYC, Intel Xeon).", "r²SCAN relaxation, 128 runs (170 atoms): 121 to 1,230 s each on 16 vCPUs (AMD EPYC, Intel Xeon).", "HSE06 single point, 4 runs (170 atoms): 420 to 879 s each on 16 vCPUs (AMD EPYC)."]}